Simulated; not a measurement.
{"formula": "K2NaAcCl6", "space_group": "P2_1/c", "property": "electric field gradients and quadrupole couplings", "method": {"name": "r²SCAN+rVV10", "program": "dft", "known_error": "In our tests on 74 crystals, 83 quadrupole couplings of various elements lay typically 10% from the measured ones, and within 25% four times in five, though small ones can be far off."}, "notes": ["The gradients are for atoms at rest. Vzz is the tensor's principal value of largest size. A coupling is the size of eQVzz/h, for the isotope's tabulated quadrupole moment Q (Stone, IAEA, INDC(NDS)-0833, 2021). A site's number counts its element's sites in the structure's order.", "We haven't compared a gradient at Ac with measurement, so the known error doesn't cover it.", "The values leave out spin–orbit coupling.", "The remaining notes are on the crystal's structure and ground state.", "The gap of a halide in r²SCAN+rVV10 is typically 25 to 35% too narrow, by our tests."], "caution": "Some of these results are doubtful; see the notes after them.", "values": {"sites": {"K": {"Vzz_1e21_V_per_m2": -1.03, "asymmetry": 0.79, "isotope": "39K", "quadrupole_coupling_size_MHz": 1.51, "highest_NQR_line_MHz": 0.827}, "Na": {"Vzz_1e21_V_per_m2": 0.167, "asymmetry": 0.35, "isotope": "23Na", "quadrupole_coupling_size_MHz": 0.419, "highest_NQR_line_MHz": 0.214}, "Ac": {"Vzz_1e21_V_per_m2": 3.62, "asymmetry": 0.97}, "Cl1": {"Vzz_1e21_V_per_m2": 1.66, "asymmetry": 0.77, "Vzz_axis": "at 22° to its shortest bond (to Na)", "isotope": "35Cl", "quadrupole_coupling_size_MHz": 3.28, "highest_NQR_line_MHz": 1.79}, "Cl2": {"Vzz_1e21_V_per_m2": 2.14, "asymmetry": 0.6, "Vzz_axis": "towards a neighbouring Ac", "isotope": "35Cl", "quadrupole_coupling_size_MHz": 4.23, "highest_NQR_line_MHz": 2.24}, "Cl3": {"Vzz_1e21_V_per_m2": 1.64, "asymmetry": 0.95, "Vzz_axis": "at 24° to its shortest bond (to Na)", "isotope": "35Cl", "quadrupole_coupling_size_MHz": 3.24, "highest_NQR_line_MHz": 1.85}}}, "structure": {"cell": {"a": 7.287, "b": 7.798, "c": 12.586, "beta": 122.96}, "sites": [["K", "4e", 0.2108, 0.0822, 0.7437], ["Na", "2a", 0, 0, 0], ["Ac", "2d", 0.5, 0, 0.5], ["Cl", "4e", 0.1201, 0.1955, 0.4382], ["Cl", "4e", 0.2425, 0.6928, 0.4336], ["Cl", "4e", 0.373, 0.0468, 0.2424]], "relaxed_in": "r²SCAN+rVV10", "starting_structure": "a calculated one from the Alexandria database"}, "ground_state": {"method": "r²SCAN+rVV10", "program": "dft", "energy_above_hull_meV_per_atom": 71, "magnetic_order": "none"}, "notes_on_the_results": {"notes": ["By Löwdin's projections, Cl1's p orbital along the axis of Vzz holds 1.83 electrons, and the two across it 1.88 each on average; Cl2's p orbital along the axis of Vzz holds 1.82 electrons, and the two across it 1.88 each on average; Cl3's p orbital along the axis of Vzz holds 1.83 electrons, and the two across it 1.88 each on average. These counts move charge from anions to cations, so they compare only between sites with like neighbours, and to about 0.03 electron. In our tests an imbalance of under 0.2 electron followed the gradient poorly.", "Where the asymmetry is near 1, Vzz's sign and axis say little."]}, "run_times": {"this_property": ["r²SCAN+rVV10 single point with electric field gradients (20 atoms, 72 k-points): 19 s on 16 vCPUs (Intel Xeon).", "r²SCAN+rVV10 single point (20 atoms, 72 k-points): 51 s on 16 vCPUs (Intel Xeon).", "Together these used 19 vCPU-minutes."]}}